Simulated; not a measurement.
{"formula": "Sr3Y2Ge3O12", "space_group": "Ia-3d", "property": "effective masses", "method": {"name": "r²SCAN without spin–orbit coupling or phonons, as the bare bands' conductivity masses, averaged over each edge's carriers at 300 K", "program": "The DFT code and BoltzTraP2 26.3.1", "known_error": "We have no test on bands as narrow as its holes', whose masses depend strongly on the functional, and whose real carriers often hop as small polarons, while in our tests the electrons' masses of 12 semiconductors were 8% off HSE06's."}, "notes": ["The distance to the next band is the least at one k-point, among the states within 0.1 eV of the edge.", "The remaining notes are on the crystal's structure and ground state.", "The gap in r²SCAN is typically 20 to 30% too narrow, by our tests."], "structure": {"cell": {"a": 13.113}, "sites": [["Sr", "24c", 0.125, 0, 0.25], ["Y", "16a", 0, 0, 0], ["Ge", "24d", 0.375, 0, 0.25], ["O", "96h", 0.0395, 0.0518, 0.659]], "relaxed_in": "r²SCAN", "starting_structure": "a calculated one from the Materials Project"}, "values": {"electron_mass_mₑ": 0.43, "electron_density_of_states_mass_mₑ": 0.42, "effective_density_of_conduction_states_at_300_K_per_cm3": 6.9e+18, "conduction_bottom_at": "Γ", "distance_to_the_next_conduction_band_eV": 1.63, "hole_mass_mₑ": 4.2, "hole_density_of_states_mass_mₑ": 6.9, "effective_density_of_valence_states_at_300_K_per_cm3": 4.6e+20, "valence_top_at": "Γ", "distance_to_the_next_valence_band_eV": 0.0}, "ground_state": {"method": "r²SCAN", "program": "dft", "energy_above_hull_meV_per_atom": 0, "magnetic_order": "none"}, "notes_on_the_results": {"notes": ["Three bands meet at the valence top, to within 5 meV."]}, "run_times": {"this_property": ["r²SCAN single point with band energies, 6 runs (80 atoms, 2×2×2 k-mesh): from 16 s (bands at 8 k-points) to 8.4 min (bands at 320 k-points) on 16 vCPUs (AMD EPYC), summing to 19 min.", "BoltzTraP2, band interpolation and Boltzmann transport (80 atoms, 27 bands, 63 irreducible k-points): 4 s on 4 vCPUs (Intel Xeon).", "Together these used 5.0 vCPU-hours."]}}